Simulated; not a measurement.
{"formula": "BaBiAuTe3", "space_group": "P2_1/m", "property": "Mössbauer parameters", "of": {"nucleus": "197Au"}, "method": {"name": "r²SCAN+rVV10", "program": "dft", "known_error": "Those of linear gold(I) were 11 to 38% too small, and those of square-planar gold(III) up to 1.9 mm/s off, most of all where the measured one is near zero."}, "notes": ["Spin–orbit coupling is left out, which can move the gradients at and beside Bi, Au and Te. In our tests it moved some heavy elements' by next to nothing, and Bi's in Bi₂Se₃ by over half.", "The remaining notes are on the crystal's structure and ground state.", "Without spin–orbit coupling, the gap in r²SCAN+rVV10 of a compound of Pb, Bi or Po can be far wider than the real one, as it is in PbTe and Bi₂Te₃.", "With spin–orbit coupling a gap in r²SCAN+rVV10 is usually too narrow, so it needn't be nearer the real one than the gap without."], "values": {"sites": {"Au": {"isomer_shift_mm_per_s": null, "quadrupole_splitting_mm_per_s": 0.77, "Vzz_1e21_V_per_m2": 6.62, "asymmetry": 0.79, "Vzz_axis": "at 70° to its shortest bond (to Au)"}}}, "structure": {"cell": {"a": 9.251, "b": 4.527, "c": 9.93, "beta": 102.3}, "sites": [["Ba", "2e", 0.1745, 0.25, 0.2578], ["Bi", "2e", 0.665, 0.25, 0.1468], ["Au", "2e", 0.0687, 0.25, 0.5772], ["Te", "2e", 0.1093, 0.25, 0.8765], ["Te", "2e", 0.5643, 0.25, 0.8288], ["Te", "2e", 0.7533, 0.25, 0.4698]], "relaxed_in": "r²SCAN+rVV10", "starting_structure": "a calculated one from the Alexandria database"}, "ground_state": {"method": "r²SCAN+rVV10", "program": "dft", "energy_above_hull_meV_per_atom": 49, "magnetic_order": "none"}, "notes_on_the_results": {"notes": ["The parameters are for atoms at rest. Velocities are for the γ ray of 77.3 keV. The splitting has the sign of eQVzz, for the ground level's tabulated quadrupole moment Q of +547 mb (Stone, IAEA, INDC(NDS)-0833, 2021).", "At Au the isomer shift comes out as −1.19 mm/s.", "By Löwdin's projections in the DFT code, Au's d orbitals hold 9.79 electrons, and dxy + dx²−y² − (dxz + dyz)/2 − dz² is 0.00, with z along the axis of Vzz. These counts move charge from anions to cations, so they compare only between sites with like neighbours, and to about 0.03 electron. A positive imbalance makes Vzz more positive, but uneven p orbitals, which aren't counted, often outweigh it.", "The isomer shift is against a source in Pt, from the density at the nucleus by a straight line that is fitted to the measured shifts of 12 sites. It misses those by nearly a fifth of their range, so the shift isn't given as a value."]}, "run_times": {"this_property": ["r²SCAN+rVV10 single point with electric field gradients (12 atoms, 96 k-points): 42 s on 4 vCPUs (Intel Xeon).", "r²SCAN+rVV10 single point (12 atoms, 96 k-points): 19 s on 16 vCPUs (AMD EPYC).", "Together these used 7.9 vCPU-minutes."]}}